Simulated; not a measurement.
{"molecule": "Zr(OEt)", "what": "How ethoxozirconium ionises, takes up an electron and breaks into ions, in the gas", "formula": "C2H5OZr", "ligands": {"OEt": "ethoxo"}, "about": "Each species is calculated as one molecule in vacuum, in its lowest form found. Molecules are chosen to fill series, and some have never been made.", "series": ["The ions of M(OEt), in the gas", "The ions of ZrX, in the gas", "The ions of ZrClₙ(OEt), in the gas", "The ions of Zr(OEt)ₙ, in the gas", "Ions by the loss of OEt from M(OEt), in the gas", "Ions by the loss of X from ZrX, in the gas", "Ions by the loss of OEt from ZrClₙ(OEt), in the gas", "Ions by the loss of OEt from Zr(OEt)ₙ, in the gas"], "method": {"program": "PySCF 2.15.1, with density fitting. Our own code converges most of its orbitals, by direct minimisation, moves the atoms, and does some of its sums in a faster order.", "structures": "Relaxed in ωB97X-D3(BJ) and def2-TZVP (def2-SVP on C and H past 12 atoms), with core potentials beyond Kr, and with diffuse s and p functions for an anion. Differences of its forces gave the harmonic vibrations. Hirshfeld's charges and spins rest on spherical, spin-restricted Hartree–Fock atoms in their ground configurations, with fractional fillings.", "search": "A neutral's shapes, conformers and spins were searched with the learned potential OrbMol-v2, and then with DFT. Each ion was relaxed in its likely spins, first in def2-SVP, from the neutral's structure, from forms that the potential proposed and, with up to 8 atoms, from stretched and bent ones. It's the lowest form that any start reached, even if its bonds changed. Other isomers weren't searched for, and may lie lower.", "energies": "Differences of single points on those structures, with all electrons and scalar relativity (X2C), in x2c-TZVPPall with diffuse s, p and d functions (on H, x2c-TZVPall with a diffuse s). Each electronic state is the lowest found in ωB97X-D3(BJ), and the other methods start from it. Open shells are unrestricted, and so is a singlet where that was found to lower it. The main method is ωB97M-V, whose VV10 term is added after convergence, and B2GP-PLYP is a double hybrid. Each species has the spin that is lowest in ωB97M-V, unless all three other functionals put another lower. PBE0, and r²SCAN more so, tend to spread a hole or an extra electron too widely, which makes such ions too stable. An anion counts only if it holds its electron, in ωB97M-V and at its own structure, since the energy of one that doesn't depends on the basis.", "CCSD(T)": "On BHandHLYP's determinant of the same state, in x2c-QZVPPall with diffuse s to f functions (on H, x2c-TZVPPall with diffuse s and p). The empty orbitals are cut to the natural ones with fillings over about 10⁻⁴, and MP2 adds the rest. The valence is correlated, with the outer core of groups 1 to 12 and the filled d shell of groups 13 and 14. It isn't extrapolated to a complete basis.", "shared_terms": "Every method's value includes the same spin–orbit shift, from two-component X2C with Boettger's screening, in a split-valence basis, with 30% exact and 70% non-collinear Slater exchange, whose spin part is scaled where a transition metal's spin would otherwise change. In tests that scaling itself lowered a state by up to 0.14 eV (2% of an ionisation energy), and which states had it isn't recorded. The shift can also miss much of a degenerate level's lowering, which matters most in small radicals of heavy metals. Adiabatic values and thresholds are for 0 K, with the same unscaled zero-point energies. Vertical ones have none. An affinity is positive where the anion lies below the neutral.", "neutrals_whose_search_was_refined_in_PBE0-D3(BJ)_in_dft": ["OEt"]}, "checks_against_measurements": ["On 24 measured vertical ionisation energies of transition metals' compounds (d⁰ and d¹⁰ halides and oxides, metallocenes and two carbonyls), ωB97M-V is off by a mean of 0.22 eV (2.3%), which passes the limit of 5% that was set beforehand, as do its trends. It had no case like this one, so this counts as unchecked.", "On 23 measured adiabatic ionisation energies of transition metals' compounds (small oxides, carbonyls, Cp compounds and three monofluorides), ωB97M-V is off by a mean of 0.22 eV (2.9%), which passes the limit of 5% that was set beforehand, as do its trends. It had no case like this one, so this counts as unchecked.", "On 36 measured adiabatic electron affinities of transition metals' compounds (mostly oxides and carbonyls, with only two halides), ωB97M-V is off by a mean of 0.20 eV (9.8%), which passes the limit of 12% that was set beforehand, as do its trends. It had no case like this one, so this counts as unchecked.", "On 14 measured vertical detachment energies (two thirds of them of metal halides' closed-shell anions), ωB97M-V is off by a mean of 0.13 eV (2.7%), but that is too few to judge. It gave no value for 1 more. Its mean signed error is -2.0%, and its largest is 0.22 eV. Its differences between related molecules are 17% off, and 5 of the 5 that are clearly not zero have the right sign. The other methods' mean errors are PBE0-D3(BJ) 11.1% on 14, r²SCAN-D4 15.0% on 14, B2GP-PLYP-D3(BJ) 5.4% on 14, CCSD(T) 1.2% on 14.", "On 16 measured thresholds of dissociative ionisation (of halomethanes, three hydrides and three carbonyls), ωB97M-V is off by a mean of 0.25 eV (2.1%), which passes the limit of 3% that was set beforehand, as do its trends. It had no case like this one, so this counts as unchecked.", "Vertical affinities and the other thresholds have no check of their own."], "check_of_the_search": "120 of these molecules, of up to 25 atoms, were drawn at random and calculated again from other starts, with twice the search. Of 63 main-group ones, 59 kept their ionisation energies and adiabatic affinity within 0.05 eV (about 0.5% of an ionisation energy), and in 1 a value changed by over 0.2 eV or only one search found the ion. Of 57 with a transition metal, 54 kept their ionisation energies and adiabatic affinity within 0.05 eV (about 0.5% of an ionisation energy), and in none a value changed by over 0.2 eV or only one search found the ion.", "check_in_a_second_code": "Psi4 1.11 repeated ωB97M-V's single points for 56 small molecules drawn at random, from its own first guess and with no search for the electronic state. Of 99 adiabatic ionisation energies and affinities, 88 agree within 0.02 eV (about 0.2% of an ionisation energy, or 1% of an affinity), and 9 differ by over 0.1 eV. In 8 of those Psi4's total energies are the higher, as they would be if it stopped in a higher state. The median difference is 0.3 meV. ", "doubts": ["One determinant may give only part of the spin–orbit lowering of the free Zr, so thresholds that produce it may be too high.", "One determinant may give only part of the spin–orbit lowering of the free Zr⁺, so thresholds that produce it may be too high.", "One determinant may give only part of the spin–orbit lowering of the free Zr⁻, so thresholds that produce it may be too high.", "Some of these results are doubtful; see the notes after them."], "ionisation": {"vertical_ionisation_energy": {"eV": {"ωB97M-V": 5.99, "PBE0-D3(BJ)": 5.74, "r²SCAN-D4": 5.71, "B2GP-PLYP-D3(BJ)": 5.87, "CCSD(T)": 6.11}, "agreement": "They agree on its sign, and span 0.40 eV (7% of ωB97M-V's).", "of_which_eV": {"spin–orbit": 0.03}}, "adiabatic_ionisation_energy": {"eV": {"ωB97M-V": 5.95, "PBE0-D3(BJ)": 5.69, "r²SCAN-D4": 5.67, "B2GP-PLYP-D3(BJ)": 5.82, "CCSD(T)": 6.06}, "agreement": "They agree on its sign, and span 0.39 eV (7% of ωB97M-V's).", "of_which_eV": {"zero-point": 0.01, "spin–orbit": 0.03}}, "the_ion's_relaxation_from_the_neutral's_structure_in_ωB97M-V_eV": -0.05, "the_orbital_that_is_emptied_in_ωB97M-V": {"percent_on": {"Zr 5s": 87, "Zr 4d": 9, "beyond the free atoms' filled and partly filled shells": 4}, "rms_radius_Å": 2.1, "without_that_electron_it_is_a": "triplet"}}, "attachment": {"vertical_electron_affinity": {"eV": {"ωB97M-V": 0.19, "PBE0-D3(BJ)": 0.42, "r²SCAN-D4": 0.4, "B2GP-PLYP-D3(BJ)": 0.09, "CCSD(T)": 0.21}, "agreement": "They agree on its sign, and span 0.33 eV (174% of ωB97M-V's).", "of_which_eV": {"spin–orbit": -0.03}}, "adiabatic_electron_affinity": {"eV": {"ωB97M-V": 0.33, "PBE0-D3(BJ)": 0.52, "r²SCAN-D4": 0.51, "B2GP-PLYP-D3(BJ)": 0.22, "CCSD(T)": 0.33}, "agreement": "They agree on its sign, and span 0.30 eV (91% of ωB97M-V's).", "of_which_eV": {"zero-point": 0.04, "spin–orbit": -0.03}}, "anion's_vertical_detachment_energy": {"eV": {"ωB97M-V": 0.46, "PBE0-D3(BJ)": 0.63, "r²SCAN-D4": 0.6, "B2GP-PLYP-D3(BJ)": 0.37, "CCSD(T)": 0.46}, "agreement": "They agree on its sign, and span 0.26 eV (57% of ωB97M-V's).", "of_which_eV": {"spin–orbit": -0.03}}, "the_ion's_relaxation_from_the_neutral's_structure_in_ωB97M-V_eV": -0.11, "the_extra_electron's_orbital_in_the_relaxed_anion_in_ωB97M-V": {"percent_on": {"Zr 4d": 96}, "rms_radius_Å": 1.5, "without_that_electron_it_is_a": "doublet"}}, "breaking": {"a_threshold_is": "The least energy that an electron has to bring, for two parts at rest in their lowest forms. An ion can appear later than that, since no barrier or rate of breaking is calculated, and attachment happens only at the molecule's resonances, which aren't calculated either. A negative threshold means that the step gives out energy. To break a bond into neutrals or an ion pair, an electron usually has to excite the molecule first, which can take several eV more than the energy given. Only the breaks that are listed were calculated, and another, such as one within a ligand or the loss of H2 or HX, may need less.", "breaks": [{"parts": [{"species": "Zr", "name": "zirconium atom", "spins": {"Zr": "triplet", "Zr⁺": "quartet", "Zr⁻": "quartet"}, "in_ωB97M-V_eV": {"adiabatic ionisation energy": 6.56, "adiabatic electron affinity": 0.29}}, {"species": "OEt", "name": "ethoxyl radical", "spins": {"OEt": "doublet", "OEt⁺": "singlet", "OEt⁻": "singlet"}, "in_ωB97M-V_eV": {"adiabatic ionisation energy, to OEt⁺ (rearranged)": 6.28, "adiabatic electron affinity": 1.55}, "notes": ["OEt⁺ has 1 stretched or broken C–H bond (1.89 Å) and 1 new O–H contact at a bonding distance (0.98 Å).", "In the search's def2-SVP, the lowest form with the neutral's bonds is a triplet 3.9 eV higher, which may not be a minimum."]}], "thresholds": [{"bond dissociation energy at 0 K": "Zr(OEt) → Zr + OEt", "eV": {"ωB97M-V": 4.72, "PBE0-D3(BJ)": 4.7, "r²SCAN-D4": 4.68, "B2GP-PLYP-D3(BJ)": 4.83, "CCSD(T)": 4.95}, "agreement": "They agree on its sign, and span 0.27 eV (6% of ωB97M-V's).", "of_which_eV": {"zero-point": -0.16, "spin–orbit": -0.01}}, {"dissociative ionisation": "e⁻ + Zr(OEt) → Zr⁺ + OEt + 2 e⁻", "eV": {"ωB97M-V": 11.27, "PBE0-D3(BJ)": 11.02, "r²SCAN-D4": 11.04, "B2GP-PLYP-D3(BJ)": 11.35, "CCSD(T)": 11.58}, "agreement": "They agree on its sign, and span 0.56 eV (5% of ωB97M-V's).", "of_which_eV": {"zero-point": -0.16, "spin–orbit": 0.03}, "dissociation_energy_of_Zr(OEt)⁺_into_these_in_ωB97M-V_eV": 5.33}, {"dissociative ionisation": "e⁻ + Zr(OEt) → Zr + OEt⁺ (rearranged) + 2 e⁻", "eV": {"ωB97M-V": 10.99, "PBE0-D3(BJ)": 11.1, "r²SCAN-D4": 11.12, "B2GP-PLYP-D3(BJ)": 11.12, "CCSD(T)": 11.27}, "agreement": "They agree on its sign, and span 0.28 eV (3% of ωB97M-V's).", "of_which_eV": {"zero-point": -0.04, "spin–orbit": -0.01}, "dissociation_energy_of_Zr(OEt)⁺_into_these_in_ωB97M-V_eV": 5.05}, {"dissociative attachment": "e⁻ + Zr(OEt) → Zr⁻ + OEt", "eV": {"ωB97M-V": 4.42, "PBE0-D3(BJ)": 4.09, "r²SCAN-D4": 4.01, "B2GP-PLYP-D3(BJ)": 4.64, "CCSD(T)": 4.64}, "agreement": "They agree on its sign, and span 0.63 eV (14% of ωB97M-V's).", "of_which_eV": {"zero-point": -0.16, "spin–orbit": 0.03}, "dissociation_energy_of_Zr(OEt)⁻_into_these_in_ωB97M-V_eV": 4.76}, {"dissociative attachment": "e⁻ + Zr(OEt) → Zr + OEt⁻", "eV": {"ωB97M-V": 3.17, "PBE0-D3(BJ)": 3.24, "r²SCAN-D4": 3.18, "B2GP-PLYP-D3(BJ)": 3.23, "CCSD(T)": 3.3}, "agreement": "They agree on its sign, and span 0.13 eV (4% of ωB97M-V's).", "of_which_eV": {"zero-point": -0.15, "spin–orbit": -0.01}, "dissociation_energy_of_Zr(OEt)⁻_into_these_in_ωB97M-V_eV": 3.5}, {"ion pair": "e⁻ + Zr(OEt) → Zr⁺ + OEt⁻ + e⁻", "eV": {"ωB97M-V": 9.73, "PBE0-D3(BJ)": 9.56, "r²SCAN-D4": 9.54, "B2GP-PLYP-D3(BJ)": 9.75, "CCSD(T)": 9.92}, "agreement": "They agree on its sign, and span 0.38 eV (4% of ωB97M-V's).", "of_which_eV": {"zero-point": -0.15, "spin–orbit": 0.03}}]}], "notes": ["In ωB97M-V the lowest dissociative ionisation here is e⁻ + Zr(OEt) → Zr + OEt⁺ (rearranged) + 2 e⁻, at 10.99 eV. Another is lower in PBE0-D3(BJ) and r²SCAN-D4.", "Of the thresholds given, the lowest whose ion keeps its own bonds is e⁻ + Zr(OEt) → Zr⁺ + OEt + 2 e⁻, at 11.27 eV.", "In ωB97M-V the lowest dissociative attachment here is e⁻ + Zr(OEt) → Zr + OEt⁻, at 3.17 eV. It's the lowest in the other methods too."]}, "structures": [{"species": "Zr(OEt)", "spin": "doublet", "⟨S²⟩_in_ωB97M-V": 0.77, "spins_relaxed": ["doublet", "quartet"], "electronic_energies_of_other_low_spins_over_this_one_eV": {"quartet": {"ωB97M-V": 0.4, "PBE0-D3(BJ)": 0.08, "r²SCAN-D4": 0.07, "B2GP-PLYP-D3(BJ)": 0.45}}, "starts_relaxed": {"by the learned potential": 50, "by DFT": 2}, "in_ωB97X-D3(BJ)": {"parts": [{"part": "Zr", "count": 1, "Hirshfeld_charge_e": 0.15, "Hirshfeld_spin": 1.0}, {"part": "OEt", "count": 1, "distances_Å": {"Zr–O": 1.858}, "Hirshfeld_charge_e": -0.15, "Hirshfeld_spin": 0.0}], "zero_point_energy_eV": 1.914, "atoms_Å": "Zr 0.000 0.000 0.000; C -3.752 1.423 -0.440; C -2.499 2.108 0.072; O -1.400 1.221 0.053; H -3.998 0.560 0.183; H -4.595 2.119 -0.421; H -3.608 1.079 -1.467; H -2.246 2.974 -0.548; H -2.636 2.454 1.101"}}, {"species": "Zr(OEt)⁺", "spin": "triplet", "⟨S²⟩_in_ωB97M-V": 2.0, "spins_relaxed": ["singlet", "triplet"], "electronic_energies_of_other_low_spins_over_this_one_eV": {"singlet": {"ωB97M-V": 0.17, "PBE0-D3(BJ)": 0.23, "r²SCAN-D4": 0.21, "B2GP-PLYP-D3(BJ)": 0.22, "note": "This is a mixture of spins (⟨S²⟩ is 0.98 in ωB97M-V), so the pure singlet's gap may differ much. It's probably about twice as large."}}, "starts_relaxed": {"by the learned potential": 28, "by DFT": 4}, "in_ωB97X-D3(BJ)": {"parts": [{"part": "Zr", "count": 1, "Hirshfeld_charge_e": 0.98, "Hirshfeld_spin": 1.98}, {"part": "OEt", "count": 1, "distances_Å": {"Zr–O": 1.813}, "Hirshfeld_charge_e": 0.02, "Hirshfeld_spin": 0.02}], "zero_point_energy_eV": 1.922, "atoms_Å": "Zr 0.000 0.000 0.000; C -2.722 -0.492 2.919; C -1.853 0.700 2.591; O -1.021 0.409 1.441; H -3.385 -0.735 2.086; H -3.340 -0.253 3.787; H -2.115 -1.366 3.164; H -1.171 0.951 3.405; H -2.440 1.581 2.328"}}, {"species": "Zr(OEt)⁻", "spin": "triplet", "⟨S²⟩_in_ωB97M-V": 2.04, "spins_relaxed": ["singlet", "triplet", "quintet"], "electronic_energies_of_other_low_spins_over_this_one_eV": {"singlet": {"ωB97M-V": 0.31, "PBE0-D3(BJ)": 0.26, "r²SCAN-D4": 0.15, "B2GP-PLYP-D3(BJ)": 0.22, "note": "This is a mixture of spins (⟨S²⟩ is 1.03 in ωB97M-V), so the pure singlet's gap may differ much. It's probably about twice as large."}}, "starts_relaxed": {"by the learned potential": 32, "by DFT": 5}, "in_ωB97X-D3(BJ)": {"parts": [{"part": "Zr", "count": 1, "Hirshfeld_charge_e": -0.63, "Hirshfeld_spin": 1.97}, {"part": "OEt", "count": 1, "distances_Å": {"Zr–O": 1.961}, "Hirshfeld_charge_e": -0.37, "Hirshfeld_spin": 0.03}], "zero_point_energy_eV": 1.878, "atoms_Å": "Zr 0.000 0.000 0.000; C -3.711 1.563 -0.399; C -2.472 2.231 0.189; O -1.371 1.394 0.155; H -3.949 0.656 0.163; H -4.574 2.239 -0.367; H -3.524 1.276 -1.438; H -2.258 3.155 -0.372; H -2.682 2.533 1.228"}}], "notes_on_the_results": {"doubts": ["In the reference determinant of B2GP-PLYP-D3(BJ), Zr(OEt) is a mixture of spins (⟨S²⟩ is 0.95, against 0.75 for a pure doublet), which makes B2GP-PLYP-D3(BJ) less sure.", "In the reference determinant of B2GP-PLYP-D3(BJ), Zr(OEt)⁻ is a mixture of spins (⟨S²⟩ is 2.30, against 2.00 for a pure triplet), which makes B2GP-PLYP-D3(BJ) less sure.", "OEt keeps 1 imaginary mode, of up to 64i cm⁻¹, which pushing the atoms that way didn't remove.", "In the reference determinant of B2GP-PLYP-D3(BJ), Zr(OEt)⁻ at the neutral's structure is a mixture of spins (⟨S²⟩ is 2.31, against 2.00 for a pure triplet), which makes B2GP-PLYP-D3(BJ) less sure.", "In the reference determinant of B2GP-PLYP-D3(BJ), Zr(OEt) at the anion's structure is a mixture of spins (⟨S²⟩ is 1.06, against 0.75 for a pure doublet), which makes B2GP-PLYP-D3(BJ) less sure."]}, "run_times": ["search over shapes, conformers and spins, with the learned potential OrbMol-v2 (9 atoms): 26 s on 4 vCPUs (Intel Xeon).", "ωB97X-D3(BJ) relaxations of a neutral species, with its vibrations, and its single points in four functionals and with spin–orbit coupling, and its ions at that structure, its Hartree–Fock orbitals and its dipole in small fields, in PySCF, 3 runs (1 to 9 atoms): 118 to 1,630 s each on 4 vCPUs (AMD EPYC, Intel Xeon).", "CCSD(T) in a quadruple-zeta basis, in PySCF, 6 runs (9 atoms): 342 to 1,180 s each on 8 vCPUs (AMD EPYC, Intel Xeon).", "search over the ions' shapes, conformers and spins, with the learned potential OrbMol-v2, 2 runs (8 to 9 atoms): 44 to 68 s each on 4 vCPUs (AMD EPYC, Intel Xeon).", "ωB97X-D3(BJ) relaxations of a cation, with its vibrations, and its single points in four functionals and with spin–orbit coupling, in PySCF, 3 runs (1 to 9 atoms): 58 to 602 s each on 4 vCPUs (AMD EPYC, Intel Xeon).", "ωB97X-D3(BJ) relaxations of an anion, with its vibrations, and its single points in four functionals and with spin–orbit coupling, in PySCF, 3 runs (1 to 9 atoms): 65 to 1,526 s each on 4 vCPUs (AMD EPYC, Intel Xeon).", "CCSD(T) in a quadruple-zeta basis, in PySCF, 6 runs (1 to 8 atoms): 18 to 244 s each on 4 vCPUs (AMD EPYC)."]}